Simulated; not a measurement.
{"formula": "ScPt5Sb", "space_group": "P4/mmm", "property": "electric field gradients and quadrupole couplings", "method": {"name": "r²SCAN", "program": "dft", "known_error": "These runs use's own PAW data, which differ from the ground state's."}, "notes": ["The gradients are for atoms at rest. Vzz is the tensor's principal value of largest size. A coupling is the size of eQVzz/h, for the isotope's tabulated quadrupole moment Q (Stone, IAEA, INDC(NDS)-0833, 2021). A site's number counts its element's sites in the structure's order.", "Spin–orbit coupling is left out, which can move the gradients at and beside Pt and Sb. In our tests it moved some heavy elements' by next to nothing, and Bi's in Bi₂Se₃ by over half."], "caution": "Some of these results are doubtful; see the notes after them.", "structure": {"cell": {"a": 4.025, "c": 7.475}, "sites": [["Sc", "1a", 0, 0, 0], ["Pt", "1c", 0.5, 0.5, 0], ["Pt", "4i", 0, 0.5, 0.2618], ["Sb", "1d", 0.5, 0.5, 0.5]], "relaxed_in": "r²SCAN", "starting_structure": "a guess, made by putting other elements into another crystal's structure, and relaxing or resizing it with learned potentials"}, "values": {"sites": {"Sc": {"Vzz_1e21_V_per_m2": -0.53, "asymmetry": 0.0, "isotope": "45Sc", "quadrupole_coupling_size_MHz": 2.8, "highest_NQR_line_MHz": 0.6}, "Pt1": {"Vzz_1e21_V_per_m2": -9.27, "asymmetry": 0.0, "Vzz_axis": "along c"}, "Pt2": {"Vzz_1e21_V_per_m2": 14.5, "asymmetry": 0.23, "Vzz_axis": "along c"}, "Sb": {"Vzz_1e21_V_per_m2": -0.74, "asymmetry": 0.0, "isotope": "121Sb", "quadrupole_coupling_size_MHz": 9.69, "highest_NQR_line_MHz": 2.91}}}, "ground_state": {"method": "r²SCAN", "program": "dft", "energy_above_hull_meV_per_atom": 0, "magnetic_order": "none"}, "notes_on_the_results": {"notes": ["By Löwdin's projections in the DFT code, Pt1's d orbitals hold 9.03 electrons, and dxy + dx²−y² − (dxz + dyz)/2 − dz² is +0.01, with z along the axis of Vzz; Pt2's d orbitals hold 9.07 electrons, and dxy + dx²−y² − (dxz + dyz)/2 − dz² is +0.01, with z along the axis of Vzz. These counts move charge from anions to cations, so they compare only between sites with like neighbours, and to about 0.03 electron. A positive imbalance makes Vzz more positive, but uneven p orbitals, which aren't counted, often outweigh it.", "The gradient at Pt1 and Pt2 is what is left of large parts that cancel.", "At Sc and Sb, a coarser mesh of k-points may change the gradient by up to a quarter, or by 0.04 × 10²¹ V/m² where it is small.", "We haven't compared a gradient at Pt1 and Pt2 with measurement, so the known error doesn't cover it."]}, "run_times": {"this_property": ["r²SCAN single point with electric field gradients (7 atoms, 3,200 k-points): 41 s on 4 vCPUs (Intel Xeon).", "r²SCAN single point with electric field gradients on a coarser k-mesh as a check (7 atoms, 1,452 k-points): 59 s on 4 vCPUs (Intel Xeon).", "r²SCAN single point (7 atoms, 720 k-points): 19 s on 4 vCPUs (AMD EPYC).", "Together these used 7.9 vCPU-minutes."]}}